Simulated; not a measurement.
{"series": "Loss of Cl from RhClₙ as a radical, in the gas", "what_changes": "the number of ligands, n", "about": "These values are gathered from the members' own records, and the series may have further members that aren't given here. A pair of members is compared in the methods that have both. The methods disagree on it if two put it in opposite orders, each by more than any stated margin, and it's otherwise too close to tell if one is within that margin. Signs are counted likewise. A percentage is null where the mean size is within the margin. Agreement between methods doesn't show that they're right.", "quantities": [{"quantity": "the reaction's enthalpy at 298 K, in kJ/mol", "methods_and_checks": ["Single points, in Gaussian bases, on PBE0-D3(BJ) structures, with shared vibrational and spin–orbit terms. CCSD(T) is in a triple-zeta basis, with MP2's correction to quadruple zeta. A member may never have been made. The check that follows covers only the members that are marked as within it. On 30 measured transition metals' bond enthalpies (nearly all to F, Cl or methyl, and none of them to Zr or Hf), ωB97M-V is off by a mean of 18 kJ/mol (4.8%), and passes the marks that were set beforehand."], "members": [{"member": "RhCl3", "note": "The methods disagree on the spin of RhCl3: the triplet is lower in PBE0-D3(BJ) and r²SCAN-D4. Every value is for the singlet. The DFT code warned of RhCl2 in CCSD(T) (reference not lowest), so that method's value is less sure.", "ωB97M-V": 190.3, "PBE0-D3(BJ)": 199.5, "r²SCAN-D4": 231.6, "ωB97M(2)": 212.4, "CCSD(T)": 201.4}, {"member": "RhCl2", "note": "RhCl has a degenerate ground state, whose spin–orbit lowering (about 14 kJ/mol to first order) is treated only roughly, and may be missed in part or wholly. Every method shares that error. The DFT code warned of RhCl2 in CCSD(T) (reference not lowest), so that method's value is less sure.", "ωB97M-V": 301.6, "PBE0-D3(BJ)": 316.5, "r²SCAN-D4": 339.3, "ωB97M(2)": 311.1, "CCSD(T)": 306.7}, {"member": "RhCl", "note": "RhCl has a degenerate ground state, whose spin–orbit lowering (about 14 kJ/mol to first order) is treated only roughly, and may be missed in part or wholly. Every method shares that error. In ωB97M-V, Rh is a mixture of spins (⟨S²⟩ is 0.85, against 0.75 for a pure doublet), and its energy isn't corrected for that. Rh has a degenerate ground state, whose spin–orbit lowering (about 13 kJ/mol to first order) is treated only roughly, and may be missed in part or wholly. Every method shares that error. The methods disagree on the spin of Rh: the quartet is lower in PBE0-D3(BJ) and r²SCAN-D4 and ωB97M(2). Every value is for the doublet. The DFT code warned of Rh in CCSD(T) (excited root, other roots), so that method's value is less sure.", "ωB97M-V": 363.0, "PBE0-D3(BJ)": 374.1, "r²SCAN-D4": 388.7, "ωB97M(2)": 371.5, "CCSD(T)": 381.6}], "agreement": {"margin": 4.0, "all methods": {"on_each_member's_sign": {"agree": 3, "disagree": 0}, "on_each_pair's_order": {"agree": 3, "disagree": 0}}, "PBE0-D3(BJ) against ωB97M-V": {"on_each_member's_sign": {"agree": 3, "disagree": 0}, "on_each_pair's_order": {"agree": 3, "disagree": 0}, "mean_difference": 11.7, "mean_absolute_difference_as_percent_of_the_mean_size": 4.1, "mean_absolute_difference_in_changes_between_members_as_percent_of_their_mean_size": 3.3}, "r²SCAN-D4 against ωB97M-V": {"on_each_member's_sign": {"agree": 3, "disagree": 0}, "on_each_pair's_order": {"agree": 3, "disagree": 0}, "mean_difference": 34.9, "mean_absolute_difference_as_percent_of_the_mean_size": 12.2, "mean_absolute_difference_in_changes_between_members_as_percent_of_their_mean_size": 9.0}, "ωB97M(2) against ωB97M-V": {"on_each_member's_sign": {"agree": 3, "disagree": 0}, "on_each_pair's_order": {"agree": 3, "disagree": 0}, "mean_difference": 13.4, "mean_absolute_difference_as_percent_of_the_mean_size": 4.7, "mean_absolute_difference_in_changes_between_members_as_percent_of_their_mean_size": 7.9}, "CCSD(T) against ωB97M-V": {"on_each_member's_sign": {"agree": 3, "disagree": 0}, "on_each_pair's_order": {"agree": 3, "disagree": 0}, "mean_difference": 11.6, "mean_absolute_difference_as_percent_of_the_mean_size": 4.1, "mean_absolute_difference_in_changes_between_members_as_percent_of_their_mean_size": 7.8}}}, {"quantity": "the length of the bond that breaks, in Å", "methods_and_checks": ["Relaxed in PBE0-D3(BJ), in the DFT code. On 33 measured gas-phase bond lengths, PBE0-D3(BJ) is off by a mean of 0.009 Å (0.5%), and passes the marks that were set beforehand."], "members": [{"member": "RhCl3", "PBE0-D3(BJ)": 2.152}, {"member": "RhCl2", "PBE0-D3(BJ)": 2.196}, {"member": "RhCl", "PBE0-D3(BJ)": 2.256}]}]}